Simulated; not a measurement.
{"fragment": "Al(CH3)2Br", "formula": "AlC2H6Br", "face": "D0₂₃-ZrAl₃(110)", "about": "Part of a network of reactions for the thermal atomic layer deposition of ZrAl3 on itself. The slab was cut from the crystal at rev-vdW-DF2's lattice (a = 4.007, c = 17.296 Å), and is 8.6 Å thick, with its lowest 57% of atoms held and Al outermost. In rev-vdW-DF2 it had the lowest surface energy of 26 endings of 5 low-index faces that aren't polar, each in its smallest cell, at chemical potentials midway between those of the film's equilibria with its two neighbouring solids. In rev-vdW-DF2's tests of this slab with Cl, CO and an adatom, a finer k-mesh than the energies' moved an energy of adsorption by up to 0.03 eV (1.9%), a wider cell (where the site was the same) by 0.01 eV (0.7%), and more held layers by 0.05 eV (3.6%), where the percentages are of those energies' mean size. The film is taken to be this form of the crystal, though it may grow in another, or be amorphous.", "method": "Plane-wave PAW DFT. rev-vdW-DF2 made the structures and vibrations, from starts that learned potentials proposed, and r²SCAN+rVV10, optB88-vdW and RPBE are single points on those structures. optB88-vdW is close kin to rev-vdW-DF2, so their agreement shows little, and RPBE has no dispersion, so it binds large fragments too weakly. A star marks what is adsorbed. Each fragment is alone in its cell on a clean face, where a film that grows is crowded and rough. Energies are electronic, with no zero-point energy unless they say so. The slab is Al66Zr18, with its lowest 48 atoms held, in a cell of 1.47 nm² by 25 Å, with a dipole correction. Its k-mesh is 2×2 shifted for structures and 3×3 shifted for energies, which are extrapolated from a Gaussian smearing of 0.2 eV. Each energy had a search for lower electronic states. rev-vdW-DF2's also tested for a magnet, and the other methods have spin only where it found one. Free molecules and solids were relaxed in rev-vdW-DF2 too, in cells and meshes of their own, and each method has one cutoff for them and the slab. Atoms count as bonded within 1.22 times the sum of their covalent radii plus 0.1 Å, and hollows of different stacking aren't told apart. Wavenumbers are with the slab held still, so by the reduced mass the stretch of a bond to one of its atoms is too low, by up to about half where that atom is much the lighter.", "search": "The learned potential PET-MAD relaxed 112 starts, which were made by docking it at random sites. It then tried 64 changes to the lowest. Another learned potential relaxed 144 more starts. DFT relaxed 5 of the proposed structures.", "known_errors": ["Against 9 binding energies of H, O and small molecules on Ru, Rh and Ir, derived from measurements, the mean absolute error was 0.33 eV (29% of the mean size) in rev-vdW-DF2, 0.49 (43%) in r²SCAN+rVV10, 0.33 (29%) in optB88-vdW and 0.29 (25%) in RPBE. In rev-vdW-DF2, all of them were too strong. RPBE's error is mostly that of NH₃ and two alkanes, which it binds too weakly or not at all. In rev-vdW-DF2, 7 differences between them of over 0.2 eV (0.61 on average) were 25% off, and 100% had the right sign. So rev-vdW-DF2 missed our pass mark (0.2 eV and 25%, with differences under 50% off and 85% right in sign). Trends between faces are barely tested. No measured case had a halogen, a precursor or a large ligand, or was on Mo or a compound.", "In all 26 whole reactions that were checked against tabulated enthalpies (of metal halides, carbonyls and RuO₄), all four methods put the way from the gaseous precursor to the film too far uphill, by a mean 1.6 to 1.9 eV a molecule (47% to 57% of the mean size). Their spread doesn't show this error, and how it's shared among the steps is unknown.", "A random 75 early fragments were searched again, about three times as hard and from another seed. In rev-vdW-DF2 that found a state over 0.1 eV lower (3% of a mean formation energy) in 6 of them, by at most 0.8 eV. The larger ones among them had had about 50 to 65 starts on PET-MAD, where later ones have 112."], "first_starts_that_became_something_else_on_PET-MAD": {"Al(CH3)2* + Br*": 3, "Al(CH3)Br* + CH3*": 3, "Al(CH3)* + CH3* + Br*": 1}, "adsorption_energy_eV": {"reaction": "Al(CH3)2Br(g) → Al(CH3)2Br*", "rev-vdW-DF2": -1.52, "r²SCAN+rVV10": -1.67, "optB88-vdW": -1.48, "RPBE": -0.64, "range": "1.03 eV, 78% of their mean size (0.19 eV without RPBE)", "signs": "agree"}, "formation_energy_eV": {"reaction": "Al(solid) + HBr(g) + 2 CH4(g) → Al(CH3)2Br* + 1.5 H2(g)", "rev-vdW-DF2": -1.37, "r²SCAN+rVV10": -1.45, "optB88-vdW": -1.54, "RPBE": -0.39, "range": "1.15 eV, 97% of their mean size (0.17 eV without RPBE)", "signs": "agree"}, "desorption": {"about": "Whole, by detailed balance with an ideal gas, assuming that every collision sticks with no barrier, on 15 sites a nm². It may react sooner. The adsorbate's atoms vibrate harmonically on a rigid slab, with imaginary modes and those under 50 cm⁻¹ raised to that, which understates the entropy of what is loosely bound.", "°C": [200, 300, 400], "rev-vdW-DF2_zero_point_change_on_adsorbing_eV": 0.0, "free_energy_of_adsorption_at_10_Pa_eV": {"rev-vdW-DF2": [-0.15, 0.13, 0.41], "r²SCAN+rVV10": [-0.3, -0.02, 0.25], "optB88-vdW": [-0.1, 0.17, 0.45], "RPBE": [0.74, 1.01, 1.29]}, "log10_rate_constant_per_s": {"rev-vdW-DF2": [2.3, 5.0, 6.8], "r²SCAN+rVV10": [0.7, 3.6, 5.7], "optB88-vdW": [2.7, 5.3, 7.1], "RPBE": [11.7, 12.7, 13.4], "range": [11.0, 9.1, 7.7], "range_without_RPBE": [2.0, 1.7, 1.4]}}, "in_rev-vdW-DF2": {"bonded": "Al to 3 Al and 1 Zr; Br to 1 Al; C to 1 Al", "bonds_to_the_slab_Å": {"Al1–Al(s)": [2.7, 3.01, 3.02], "Al1–Zr(s)": [2.89], "Br2–Al(s)": [2.53], "C7–Al(s)": [2.15]}, "own_bonds_Å": {"Al1–Br2": 2.61, "Al1–C3": 1.98, "Al1–C7": 2.3}, "bader_charge_e": -1.05, "bader_charges_e": {"Al1": 1.32, "Br2": -0.81, "C3": -0.7, "C7": -0.88}, "work_function_eV": {"clean": 4.21, "with_it": 4.29}, "d_band_centre_of_the_bonded_atoms_when_clean_eV": 1.24, "largest_move_of_a_slab_atom_Å": 0.23, "wavenumbers_cm-1": "35 51 87 99 115 133 146 152 166 175 231 248 375 552 586 621 631 666 1175 1199 1375 1386 1394 1398 2904 2908 2951 2978 2993 3008", "poses_and_their_eV_above_it_on_the_structures_mesh": [["Al to 3 Al and 1 Zr; Br to 1 Al; C to 1 Al", 0.0], ["Al to 3 Al and 1 Zr; Br to 1 Al; C to 1 Al", 0.11]], "structure_Å": "Al1 0.00 0.00 1.37; Br2 -2.32 0.23 2.53; C3 1.16 0.87 2.72; H4 1.31 1.94 2.49; H5 2.17 0.41 2.75; H6 0.73 0.80 3.73; C7 0.19 -2.19 2.05; H8 1.01 -2.93 2.13; H9 -0.76 -2.71 2.26; H10 0.38 -1.53 2.92; Zr(s) -0.18 0.37 -1.49; Al(s) -2.61 0.81 0.08; Al(s) 2.45 -0.16 -0.37; Al(s) 0.38 -2.25 -0.09"}, "doubts": ["Some of these results are doubtful; see the notes after them."], "notes_on_the_results": {"doubts": ["In DFT 2 of its 5 starts didn't stay whole, and the lowest of those became Al(CH3)Br* + CH3*, so this minimum may be a high and short-lived one, whose energy is no guide to how strongly the face binds it."]}, "run_times": ["a search for a fragment's poses with the learned potential PET-MAD (94 atoms): 853 s on 16 vCPUs (Intel Xeon).", "relaxations with a learned potential, and not DFT (94 atoms): 10 s on one shared H100.", "rev-vdW-DF2 relaxation of a slab, 6 runs (84 to 94 atoms): 34 to 359 s each on 16 vCPUs (AMD EPYC, Intel Xeon).", "rev-vdW-DF2 single point on a slab, with a search for lower electronic states, 3 runs (84 to 94 atoms): 63 to 272 s each on 16 vCPUs (AMD EPYC, Intel Xeon).", "r²SCAN+rVV10 single point on a slab, with a search for lower electronic states, 2 runs (84 to 94 atoms): 99 to 138 s each on 16 vCPUs (AMD EPYC).", "optB88-vdW single point on a slab, with a search for lower electronic states, 2 runs (84 to 94 atoms): 56 to 72 s each on 16 vCPUs (AMD EPYC).", "RPBE single point on a slab, with a search for lower electronic states, 2 runs (84 to 94 atoms): 31 to 51 s each on 16 vCPUs (AMD EPYC, Intel Xeon).", "rev-vdW-DF2 force constants of an adsorbate by finite differences in the DFT code, 2 runs (94 atoms): 360 to 438 s each on 16 vCPUs (AMD EPYC)."]}